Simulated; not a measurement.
{"formula": "C9H10N2", "space_group": "P2_1", "property": "band gap", "method": {"name": "HSE06, without phonons or spin–orbit coupling, but for the values that name the coupling", "program": "dft", "known_error": "In our tests on crystals of molecules or rare-gas atoms, HSE06's gap was 2 to 4.6 eV narrower than our G₀W₀'s and 3.8 narrower than one measured band gap, though 0.3 above one edge of absorption."}, "notes": ["HSE06's band edges were sought on its k-mesh, at points where the ground state's bands lie at or near their edges, and where its own levels pointed to a narrower gap. So a place that symmetry doesn't fix is usually taken from those bands, and is only rough.", "Coordinates of k are in the reciprocal axes of the conventional cell."], "values": {"band_gap_eV": 4.96, "gap_type": "indirect", "valence_top_at": "zone-boundary point k = (0, 0, 0.5)", "conduction_bottom_at": "Γ", "least_direct_gap_eV": 5.12, "least_direct_gap_at": "near k = (0.06, 0, −0.2)", "band_gap_with_spin_orbit_eV": 4.96}, "structure": {"cell": {"a": 5.902, "b": 7.124, "c": 9.005, "beta": 100.77}, "sites": [["C", "2a", 0.0145, 0, 0.3453], ["C", "2a", 0.1185, 0.564, 0.1474], ["C", "2a", 0.2032, 0.1124, 0.3381], ["C", "2a", 0.2053, 0.4643, 0.7634], ["C", "2a", 0.2137, 0.5401, 0.9183], ["C", "2a", 0.2634, 0.9695, 0.5657], ["C", "2a", 0.3077, 0.6775, 0.1481], ["C", "2a", 0.3606, 0.0929, 0.478], ["C", "2a", 0.368, 0.6627, 1.0027], ["H", "2a", 0.0544, 0.3224, 0.4794], ["H", "2a", 0.0682, 0.8908, 0.025], ["H", "2a", 0.0183, 0.5368, 0.2337], ["H", "2a", 0.2248, 0.1979, 0.2428], ["H", "2a", 0.2354, 0.3121, 0.7692], ["H", "2a", 0.3511, 0.5234, 0.7197], ["H", "2a", 0.3265, 0.9163, 0.6781], ["H", "2a", 0.3892, 0.7631, 0.2415], ["H", "2a", 0.509, 0.7324, 0.964], ["H", "2a", 0.5253, 0.1617, 0.51], ["N", "2a", 0.0549, 0.9139, 0.4835], ["N", "2a", 0.0642, 0.4817, 0.0082]], "relaxed_in": "r²SCAN+rVV10", "starting_structure": "a measured one from the Crystallography Open Database"}, "ground_state": {"method": "r²SCAN+rVV10", "program": "dft", "energy_above_hull_meV_per_atom": 170, "band_gap_eV": 4.15, "magnetic_order": "none"}, "notes_on_the_results": {"notes": ["Spin–orbit coupling doesn't change the gap in r²SCAN on this structure, and so is taken not to change HSE06's.", "The remaining notes are on the crystal's structure and ground state.", "Its volume ends 5% smaller than in the measured structure from which it began. The calculation leaves out thermal and zero-point expansion."]}, "run_times": {"this_property": ["HSE06 single point with band energies (42 atoms, 18 k-points, bands at 7 k-points): 36 s on 16 vCPUs (Intel Xeon).", "r²SCAN single point (42 atoms, 24 k-points): 21 s on 4 vCPUs (Intel Xeon).", "r²SCAN single point (42 atoms, 112 k-points): 22 s on 16 vCPUs (Intel Xeon).", "r²SCAN single point with band energies, 3 runs (42 atoms, 24 k-points): from 11 s (bands at 38 k-points) to 27 s (bands at 86 k-points) on 16 vCPUs (Intel Xeon), summing to 53 s.", "r²SCAN+SOC single point with band energies (42 atoms, 24 k-points, with a search for the band edges over many further k-points): 2.2 min on 16 vCPUs (Intel Xeon).", "Together these used 66 vCPU-minutes.", "Of these, the runs added for a study of the band edges with spin–orbit coupling (methods run: r²SCAN, r²SCAN+SOC) used 57 vCPU-minutes.", "A calculation may also rest on runs that weren't added for it."]}}